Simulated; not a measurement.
{"formula": "Ag3Te2Se", "space_group": "Immm", "property": "orbital make-up of the electronic states", "method": {"name": "r²SCAN, with Löwdin's projections of the states", "program": "our DFT code", "known_error": "In our tests on 61 crystals, our DFT code and VASP agreed within 0.05 eV on a centre and 1 point on a share nine times in ten, but another choice of orbitals often changes a share by 10 to 60% of itself, and typically moves a centre by 0.1 eV, or by 0.3 for an early metal's d and 0.7 for a metal's p."}, "notes": ["Our DFT code projects the states on free atoms' orbitals, made orthogonal by Löwdin's method, and our own script averages over energy, so counts and shares are approximate.", "A shell's centre is the mean energy of the middle 80% of its filled states, over all its element's atoms, and its marks are the means around their 10% and 90% points. Its count includes its share of the bonds, so a formally empty shell has one too.", "Energies are from the Fermi level, and states are counted down to −12 eV, or −17 for Te 5s, Te 5p and Se 4p. A shell may have gaps between its marks, so its centre is a mean and needn't be a level. Weight in a distant band can pull a mark far out, and the centre too.", "Densities of states are of both spins, and are converged to about 5%, except beside narrow peaks and in dips. Those at the Fermi level are averaged over about 0.1 eV, so beside a steep edge they take in its tail.", "The rest of the states lies in shells that aren't named, such as most elements' outer s, or in no orbital, as between the atoms. Most metals' empty p shells aren't projected on, so their neighbours' counts and shares take in part of that weight.", "These states are calculated without spin–orbit coupling, which would split Se 4p and Te 5p."], "structure": {"cell": {"a": 4.013, "b": 5.736, "c": 12.157}, "sites": [["Ag", "2a", 0, 0, 0], ["Ag", "4i", 0, 0, 0.3441], ["Te", "4j", 0.5, 0, 0.1669], ["Se", "2d", 0.5, 0, 0.5]], "relaxed_in": "r²SCAN", "starting_structure": "a calculated one from the Alexandria database"}, "values": {"filled_shells": {"Ag 4d": {"electrons_per_atom": 9.8, "centre_eV": -4.39, "lower_mark_eV": -5.3, "upper_mark_eV": -3.0}, "Te 5s": {"electrons_per_atom": 1.9, "centre_eV": -11.41, "lower_mark_eV": -11.9, "upper_mark_eV": -7.2}, "Te 5p": {"electrons_per_atom": 4.5, "centre_eV": -2.85, "lower_mark_eV": -5.4, "upper_mark_eV": -0.5}, "Se 4p": {"electrons_per_atom": 4.7, "centre_eV": -2.73, "lower_mark_eV": -5.3, "upper_mark_eV": -0.5}}, "states_at_the_fermi_level_per_eV_per_atom": 0.54, "mean_states_per_eV_per_atom_in_ranges_from_the_fermi_level": {"−1.5 to 0 eV": 0.62, "−0.3 to 0 eV": 0.58, "0 to 0.3 eV": 0.51, "0 to 1.5 eV": 0.34}, "shares_at_the_fermi_level_percent": {"Te 5p": 54, "Se 4p": 24, "Ag 4d": 16, "Te 5s": 1, "the rest": 5}, "states_at_the_fermi_level_per_eV_per_atom_of_its_element": {"Ag 4d": 0.18, "Te 5s": 0.011, "Te 5p": 0.88, "Se 4p": 0.79}}, "ground_state": {"method": "r²SCAN", "program": "our DFT code", "energy_above_hull_meV_per_atom": 63, "magnetic_order": "none"}, "notes_on_the_results": {"notes": ["Within 1.5 eV of the Fermi level the density of states, per eV and atom and averaged over about 0.1 eV, is highest (0.66) at −0.95 eV. Within 1.5 eV of the Fermi level it is lowest (0.032) at +1.30 eV."]}, "run_times": {"this_property": ["Our DFT code, r²SCAN single point with density of states (6 atoms, 9×9×9 k-mesh, 17×17×17 k-mesh for the density of states): 34 s on 16 vCPUs (AMD EPYC)."]}}